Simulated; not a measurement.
{"formula": "Ba2HfIrO6", "space_group": "Fm-3m", "property": "plasma frequency and Fermi velocity", "method": {"name": "r²SCAN", "program": "The DFT code and BoltzTraP2 26.3.1", "known_error": "In our tests on 28 metals, its plasma frequencies missed the measured ones by 13% in the median and were mostly too high, most of all in the magnets Fe and FeSn, at 1.7 and 2.6 times the measured."}, "notes": ["BoltzTraP2 interpolated the bands from 145 irreducible k-points. The sums over the Fermi surface are at 300 K, without spin–orbit coupling. The plasma frequency is Drude's, unscreened. All electrons are taken to have one mean free path λ, which isn't calculated. Correlations that make electrons heavier are left out.", "These are the figures of the magnetic order that is given, and can change much with that order.", "The remaining notes are on the crystal's structure and ground state.", "Without a U, r²SCAN can turn an insulating oxide or halide with moments into a metal.", "The magnetic orders were compared without spin–orbit coupling, which is strong on Ir, and can change which is lowest.", "r²SCAN can give a metal moments that are too large, or that the real one lacks, and can choose the wrong order."], "caution": "The crystal's structure or ground state is in some doubt; see the notes after the results.", "values": {"plasma_frequency_eV": 1.96, "rms_fermi_velocity_1e5_m_per_s": 2.37, "resistivity_times_mean_free_path_1e-16_ohm_m2": 31.9, "spin_polarisation_of_current_percent": -100}, "structure": {"cell": {"a": 8.179}, "sites": [["Ba", "8c", 0.25, 0.25, 0.25], ["Hf", "4a", 0, 0, 0], ["Ir", "4b", 0.5, 0.5, 0.5], ["O", "24e", 0.2533, 0, 0]], "relaxed_in": "r²SCAN", "starting_structure": "a calculated one from the Alexandria database"}, "ground_state": {"method": "r²SCAN", "program": "dft", "energy_above_hull_meV_per_atom": 11, "magnetic_order": "ferromagnetic"}, "notes_on_the_results": {"notes": ["The mean plasma frequency is 0.01 eV for the majority spin and 1.96 eV for the minority spin, which add in squares. In these sums the two spins have 0.00 and 0.36 states per eV and atom. With one relaxation time, the current's spin polarisation is 100%, in favour of the minority spin.", "The remaining notes are on the crystal's structure and ground state.", "The Ir ions lie on a symmetry axis and, by a rough count from the net moment, may have their d level partly filled. Uniform strains that split it led to no clearly lower state, but no run started from a Jahn–Teller distortion that alternates from ion to ion. So r²SCAN could have missed a gap that needs such a distortion, or an order of the orbitals or charges.", "Spin–orbit coupling takes the ground state's largest spin moment from 0.45 to 0.25 μB."]}, "run_times": {"this_property": ["r²SCAN single point with band energies, 5 runs (10 atoms, 1,024 k-points, spin-polarised): from 10 s (bands at 72 k-points) to 27 s (bands at 320 k-points) on 16 vCPUs (AMD EPYC), summing to 90 s.", "BoltzTraP2, band interpolation and Boltzmann transport, 3 runs (10 atoms, 5 bands): from 3 s (29 irreducible k-points) to 5 s (145 irreducible k-points) on 4 vCPUs (AMD EPYC), summing to 12 s.", "Together these used 25 vCPU-minutes."]}}